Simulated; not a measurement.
{"formula": "NaCuGaF6", "space_group": "C2/c", "property": "magnetic ground state among collinear orders", "method": {"name": "r²SCAN+U (U = 3 eV on Cu)", "program": "dft", "known_error": "It can choose the wrong order, or give one to a crystal that really has none, and on three antiferromagnets of divalent Cu in our tests, r²SCAN with a U made the strongest coupling 1.3 to 1.9 times the measured one. Its competing phases and elements may have used any of our builds. Put on one zero, their energies agreed within 0.13 meV per atom in nine of ten, but about one magnetic run in fifty ended in another state."}, "notes": ["The moments are spins alone, and a site's is that within a sphere whose radius is about 0.4 of its atom's shortest bond.", "A label such as F2 counts that element's sites, in the structure's order.", "This is the lowest state found from 11 collinear starts.", "In our tests on five chlorides and bromides, the gap in r²SCAN with a U was up to 1.5 eV too narrow. We have tested no fluoride, whose gap may be several eV too narrow.", "With a U, an order of the d orbitals can distort a crystal far more than it really does."], "caution": "Some of these results are doubtful; see the notes after them.", "structure": {"cell": {"a": 5.086, "b": 9.133, "c": 9.652, "beta": 91.06}, "sites": [["Na", "4a", 0, 0, 0], ["Cu", "4e", 0, 0.3322, 0.25], ["Ga", "4e", 0, 0.6634, 0.25], ["F", "8f", 0.1435, 0.4864, 0.6415], ["F", "8f", 0.1781, 0.1841, 0.6469], ["F", "8f", 0.1984, 0.1766, 0.1357]], "relaxed_in": "r²SCAN+U (U = 3 eV on Cu)", "starting_structure": "a calculated one from the Alexandria database"}, "values": {"magnetic_order": "ferromagnetic", "kind_of_order_is_decided_in_this_method": false, "net_moment_μB_per_formula_unit": 1.0, "magnetisation_T": 0.1, "site_moments_μB": {"Cu": 0.82, "F2": 0.05}}, "ground_state": {"method": "r²SCAN+U", "program": "dft", "energy_above_hull_meV_per_atom": 10}, "notes_on_the_results": {"notes": ["The lowest orders that were compared lie within 1 meV per magnetic atom of each other, so in this method the crystal would order only below about 10 K, if at all, unless other pairs of spins couple more strongly.", "The crystal's relaxation began in space group P-31c with 18 atoms in the primitive cell, and didn't keep that symmetry.", "The magnetic order is undecided, since the lowest states are too close to rank with confidence. One of them has opposed spins and no net moment, and the values are for another.", "The electrons with a U may settle in several states, and this is the lowest that a search found in this cell. The orbitals with a U have less symmetry than the starting structure, and the atoms were free to follow. A run that starts from free atoms' orbitals, with high parallel spins, ends instead in a metal. That lies 66 meV per atom above the lowest state that a search of the orbitals finds, with both on a starting guess that a learned potential had relaxed and DFT hadn't."]}}